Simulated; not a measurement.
{"formula": "Mg2AgAl2", "space_group": "C2/m", "property": "relaxed structure and formation energy", "method": {"name": "r²SCAN", "program": "dft", "known_error": "On alloys and other crystals with few anions or none in our tests, it missed measured formation enthalpies by 0.05 eV per atom and volumes by 1.5% on average. Its competing phases and elements may have used any of our builds. Put on one zero, their energies agreed within 0.13 meV per atom in nine of ten, but about one magnetic run in fifty ended in another state."}, "notes": ["The hull is built from a list of measured and predicted phases of these elements, in the same method. Most of those were relaxed by a learned potential and then loosely by DFT, which in a few left the potential's cell as it was.", "In our tests the cohesive energies of 22 transition metals missed by 0.4 eV per atom on average, and a compound carries its elements' errors in proportion.", "The states at the Fermi level are averaged over about 0.1 eV.", "The formation energy is relative to hcp Mg, fcc Ag and fcc Al.", "Our list of phases has no other structure of this formula, so none was compared."], "values": {"formation_energy_eV_per_atom": -0.021, "energy_above_hull_meV_per_atom": 86, "cohesive_energy_eV_per_atom": 2.72, "band_gap_eV": 0.0, "states_at_fermi_level_per_eV_per_atom": 0.3, "unenhanced_sommerfeld_coefficient_mJ_per_K2_per_mol_of_atoms": 0.71, "density_g_per_cm3": 3.78, "volume_Å3_per_atom": 18.49, "magnetic_order": "none", "dimensions_of_bonding": 3, "is_polar": false, "nearest_neighbours_Å": {"Ag–Al": 2.62, "Mg–Ag": 2.83}, "neighbours": {"Mg": "2 Ag at 2.83 Å, 6 Al at 2.88 to 3.07 Å and 4 Mg (2 at 3.09, 1 at 3.12 and 1 at 3.28 Å)", "Ag": "4 Al (2 at 2.62 and 2 at 3.24 Å), 4 Mg at 2.83 Å and 2 Ag at 3.09 Å", "Al": "2 Ag at 2.62 and 3.24 Å, 4 Al (2 at 2.77 and 2 at 3.09 Å) and 6 Mg at 2.88 to 3.07 Å [anticuboctahedron]"}, "lowest_mixture_of_other_formulas": [{"formula": "Mg3Ag2Al", "space_group": "Fd-3m", "share_of_atoms": 0.6, "formation_energy_eV_per_atom": -0.174, "structure_is_by_analogy": true}, {"formula": "MgAl2", "space_group": "P6_3/mmc", "share_of_atoms": 0.3, "formation_energy_eV_per_atom": -0.012, "structure_is_from": "the Materials Project"}, {"formula": "Al", "share_of_atoms": 0.1}], "energy_above_that_mixture_meV_per_atom": 86}, "structure": {"cell": {"a": 12.871, "b": 4.728, "c": 3.089, "beta": 100.42}, "sites": [["Mg", "4i", 0.3896, 0, 0.1399], ["Ag", "2a", 0, 0, 0], ["Al", "4i", 0.1926, 0, 0.4563]], "relaxed_in": "r²SCAN", "before_relaxation": {"source": "a calculated one from the Alexandria database", "space_group": "P-1", "cell": {"a": 5.343, "b": 5.588, "c": 6.974, "alpha": 73.39, "beta": 70.68, "gamma": 89.95}, "sites": [["Mg", "2i", 0.0058, 0.4614, 0.2841], ["Mg", "2i", 0.1984, 0.9589, 0.2952], ["Ag", "2i", 0.3917, 0.2511, 0.5068], ["Al", "2i", 0.2253, 0.8648, 0.8914], ["Al", "2i", 0.405, 0.3618, 0.8894]]}}, "notes_on_the_results": {"notes": ["DFT reaches this structure both by itself and after a learned potential has taken the relaxation's first steps. No distortion of lower symmetry was looked for, except any that an order of spins or orbitals brings, so the crystal may be unstable against one.", "The crystal's relaxation began in space group P-1 with 10 atoms in the primitive cell, and ended within 0.03 Å of the higher symmetry of space group C2/m.", "No moments survive from a start with parallel spins."]}, "run_times": {"relaxation_and_ground_state": ["The learned potential PET-MAD, first guess at the structure, which DFT may not use (10 atoms): 18 s on 4 vCPUs (AMD EPYC).", "r²SCAN single point, 6 runs: from 8 s (5 atoms, 360 k-points, light settings) to 21 s (5 atoms, 1,024 k-points) on 4 vCPUs (Intel Xeon), summing to 80 s.", "r²SCAN single point, 2 runs (10 atoms, 180 k-points, light settings): 9 s and 10 s (spin-polarised) on 16 vCPUs (Intel Xeon).", "r²SCAN relaxation, 9 runs: from 8 s (10 atoms, 96 k-points, 6 steps) to 1.9 min (10 atoms, 240 k-points, 22 steps) on 16 vCPUs (Intel Xeon), summing to 6.3 min.", "r²SCAN single point with band energies (5 atoms, 480 k-points, bands at 622 k-points): 10 s on 16 vCPUs (Intel Xeon).", "Together these used 1.9 vCPU-hours."]}}